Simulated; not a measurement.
{"formula": "LaN", "space_group": "Fm-3m", "property": "relaxed structure and ground state", "method": {"name": "LDA", "program": "dft", "in_general": "The crystal is relaxed with density functional theory in a plane-wave PAW code, using LDA, the local density approximation, with spin. DFT starts from a learned potential's guess (PET-MAD or PET-OMat) where that lies near the starting structure, and from the starting structure too where the guess goes far. A few collinear magnetic orders are tried wherever a moment survives, and the relaxation keeps the starting symmetry unless such an order lowers it. All this is at 0 K, for perfectly ordered crystals, without zero-point energy, spin–orbit coupling, a Hubbard U or long-range dispersion forces.", "caveats": ["Its PAW files were made for PBE, and in tests two programs' LDA formation energies typically differed by 0.01 eV per atom, and by 0.02 in oxides."]}, "structure": {"cell": {"a": 5.216}, "sites": [["La", "4a", 0, 0, 0], ["N", "4b", 0.5, 0.5, 0.5]], "relaxed_in": "LDA", "starting_structure": "a measured one from the Crystallography Open Database", "before_relaxation": {"space_group": "Fm-3m", "cell": {"a": 5.29}, "sites": [["La", "4a", 0, 0, 0], ["N", "4b", 0.5, 0.5, 0.5]]}}, "values": {"volume_Å3_per_atom": 17.74, "density_g_per_cm3": 7.16, "formation_energy_eV_per_atom": -1.522, "band_gap_eV": 0.0, "magnetic_order": "none"}, "measured": ["Measured at an unlisted temperature: a = 5.290 Å (Monatshefte für Chemie 111, 1185, 1980; COD 1537959). The relaxed volume is 4.1% smaller."], "notes_on_the_results": {"notes": ["Relaxed LaN: space group Fm-3m, 2 atoms in the primitive cell, 17.74 Å³ per atom, 7.16 g/cm³", "Neighbours: La has 6 N at 2.61 Å and 12 La at 3.69 Å [LaN₆ octahedron]. N has 6 La at 2.61 Å.", "Formation energy: −1.522 eV per atom, from double hcp La (space group P6_3/mmc) and N₂ molecules.", "Magnetism: no moments. No lower state came from starting with parallel spins.", "Band gap (LDA): none, as the valence and conduction bands overlap, by at least 0.30 eV. The density of states at the Fermi level, averaged over about 0.1 eV, is 0.15 per eV per atom."]}, "run_times": {"this_calculation": ["LDA single point, 4 runs (2 atoms): from 1 s (7×7×7 k-mesh, spin-polarised) to 2 s (12×12×12 k-mesh, spin-polarised, light settings) on 4 vCPUs (AMD EPYC), summing to 5 s.", "LDA relaxation, 2 runs (2 atoms): 4 s (14×14×14 k-mesh, 5 steps) and 4 s (18×18×18 k-mesh, 4 steps) on 4 vCPUs (AMD EPYC).", "LDA single point with band energies, 4 runs (2 atoms, 11×11×11 k-mesh): from 1 s (bands at 199 k-points) to 4 s (bands at 627 k-points) on 4 vCPUs, summing to 7 s.", "Together these used 80 vCPU-seconds."]}}